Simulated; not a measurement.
{"formula": "C10H6CuN6O8", "space_group": "P-1", "property": "refractive index and optical absorption", "method": {"name": "r²SCAN+rVV10 by independent particles, moved to HSE06's gap, without excitons, local fields, phonons or spin–orbit coupling", "program": "dft", "known_error": "We have no test on magnets, and in our tests on 54 other crystals with direct gaps over 1.2 eV, it missed the refractive index measured below the gap by 3% on average."}, "notes": ["The onsets share the error of HSE06's gap. In our tests on nine magnetic oxides of copper, HSE06's gap was always wider than the measured one, by 1.4 eV on average.", "Coordinates of k are in the reciprocal axes of the conventional cell.", "The remaining notes are on the crystal's structure and ground state.", "Without a U, the gap in r²SCAN+rVV10 of a compound with moments on an open d shell can be several times too narrow.", "r²SCAN+rVV10 can choose the wrong magnetic order, or give one to a crystal that really has none."], "caution": "Some of these results are doubtful; see the notes after them.", "structure": {"cell": {"a": 7.843, "b": 8.633, "c": 10.803, "alpha": 104.24, "beta": 104.03, "gamma": 106.09}, "sites": [["Cu", "2i", 0.0953, 0.1322, 0.4789], ["C", "2i", 0.2052, 0.8361, 0.4385], ["C", "2i", 0.214, 0.1232, 0.744], ["C", "2i", 0.2486, 0.5021, 0.4723], ["C", "2i", 0.3021, 0.0971, 0.9739], ["C", "2i", 0.3401, 0.758, 0.3941], ["C", "2i", 0.3468, 0.1837, 0.8863], ["C", "2i", 0.3516, 0.6468, 0.947], ["C", "2i", 0.3881, 0.7342, 0.8594], ["C", "2i", 0.4354, 0.1408, 0.0994], ["C", "2i", 0.4809, 0.6835, 0.0731], ["O", "2i", 0.0766, 0.7523, 0.4722], ["O", "2i", 0.0452, 0.5017, 0.8039], ["O", "2i", 0.0843, 0.9801, 0.7067], ["O", "2i", 0.142, 0.4225, 0.9753], ["O", "2i", 0.244, 0.9242, 0.1474], ["O", "2i", 0.2399, 0.9871, 0.4375], ["O", "2i", 0.2471, 0.2174, 0.6735], ["O", "2i", 0.4771, 0.9262, 0.7069], ["N", "2i", 0.1651, 0.5135, 0.9057], ["N", "2i", 0.246, 0.3445, 0.4288], ["N", "2i", 0.3045, 0.3317, 0.32], ["N", "2i", 0.3076, 0.5839, 0.3922], ["N", "2i", 0.3421, 0.4748, 0.2973], ["N", "2i", 0.3964, 0.04, 0.1873], ["H", "2i", 0.1679, -0.0053, 0.9426], ["H", "2i", 0.2066, 0.5556, 0.5555], ["H", "2i", 0.2817, 0.7101, 0.7651], ["H", "2i", 0.3269, 0.7582, 0.2915], ["H", "2i", 0.4458, 0.6134, 0.1396], ["H", "2i", 0.4831, 0.8402, 0.4604]], "relaxed_in": "r²SCAN+rVV10", "starting_structure": "a measured one from the Crystallography Open Database"}, "values": {"refractive_index_at_long_wavelengths": 1.73, "electronic_permittivity": 3.0, "refractive_index_at_589_nm": 1.76, "refractive_index_at_589_nm_by_polarisation": {"at 38° from a": 1.59, "at 56° from a": 1.81, "at 41° from c": 1.88}, "birefringence_at_long_wavelengths": 0.276, "birefringence_at_589_nm": 0.296, "abbe_number": 31, "onset_of_direct_absorption_at_1_per_μm_eV": 4.09, "onset_above_band_gap_eV": 0.4, "onset_of_direct_absorption_at_10_per_μm_eV": 4.7, "direct_absorption_at_589_nm_per_μm": 0, "efficiency_of_an_ideal_solar_cell_0.5_μm_thick_by_direct_absorption_percent": 0.0}, "ground_state": {"method": "r²SCAN+rVV10", "program": "dft", "energy_above_hull_meV_per_atom": 438, "magnetic_order": "antiferromagnetic"}, "notes_on_the_results": {"notes": ["Every transition is moved up by 2.16 eV, which makes the least direct gap 3.71 eV, as in HSE06. That is also its band gap, to within 0.02 eV.", "The transition across r²SCAN+rVV10's least direct gap, at the zone-boundary point k = (−0.5, 0.5, 0.5), is forbidden or nearly so: its Kane energy 2|p|²/m is under 0.01 eV. The first transition at that point whose mean Kane energy is 1 eV or more lies 2.41 eV higher.", "Direct absorption that is under 1 per μm, but can still matter in a thick piece, begins at the least direct gap of 3.71 eV.", "Some polarisation reaches 1 per μm at 4.04 eV, and each has done so by 4.69 eV. But they don't all reach it at once until 5.05 eV.", "Up to 11 eV, the mean ε₂, smoothed by 0.1 eV, has 5 peaks, of which the lowest in energy and the most prominent are 0.16 at 4.1 eV, 0.66 at 4.7 eV, 3.8 at 7.0 eV and 2.4 at 8.6 eV.", "The shift exceeds the gap that it corrects, so the strength of the absorption near the edge is uncertain. Where that absorption is strong, the index is uncertain too, even at long wavelengths. In a magnet one shift for all transitions is crude, and those within an ion's own shell, which colour many such crystals, are missing. Local fields would lower the index and the absorption most for light polarised perpendicular to its chains.", "The remaining notes are on the crystal's structure and ground state.", "Its volume ends 7% smaller than in the measured structure from which it began. The calculation leaves out thermal and zero-point expansion."]}, "run_times": {"this_property": ["HSE06 single point with band energies (62 atoms, 18 k-points, bands at 6 k-points, spin-polarised): 3.1 min on 32 vCPUs (Intel Xeon).", "r²SCAN+rVV10 single point with independent-particle optics (62 atoms, 75 k-points, 296 bands, k·p interpolation between the k-points, spin-polarised): 7.7 min on 16 vCPUs (AMD EPYC).", "r²SCAN+rVV10 single point with independent-particle optics (62 atoms, 75 k-points, 1 k-point for the optics, 81 empty bands, spin-polarised): 4.9 min on 16 vCPUs (AMD EPYC).", "Together these used 5.0 vCPU-hours."]}}